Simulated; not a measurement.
{"formula": "LaNiSi", "space_group": "I4_1md", "property": "vacancy", "of": {"defect": "La vacancy", "charge": 0}, "method": {"name": "r²SCAN supercell, relaxed in a fixed cell", "program": "dft", "known_error": "In 25 pure metals the vacancy's energy was 0.3 eV from the measured one on average and up to 1.1 eV off; no alloy or metallic compound was checked, and of magnetic compounds only two oxides, whose O vacancies were 0.3 and 0.9 eV too high."}, "notes": ["It is in a supercell of 54 atoms that repeats every 11.3 Å.", "In the compound the chemical potential of La is at most its element's, and wherever it is lower, the vacancy costs less by as much.", "The remaining notes are on the crystal's structure and ground state.", "A real form can lie above another if it is made at high pressure or temperature. DFT can also misrank two forms, as r²SCAN puts rutile above anatase, and hcp Co above bcc."], "caution": "The crystal's structure or ground state is in some doubt; see the notes after the results.", "structure": {"cell": {"a": 4.193, "c": 13.943}, "sites": [["La", "4a", 0, 0, 0], ["Ni", "4a", 0, 0, 0.4097], ["Si", "4a", 0, 0, 0.5793]], "relaxed_in": "r²SCAN", "starting_structure": "a calculated one from the Materials Project"}, "values": {"formation_energy_with_its_atom_put_in_its_element_eV": 4.52, "the_same_with_no_atom_moved_eV": 4.6, "element_as": "double hcp La (space group P6_3/mmc)", "change_of_net_moment_muB": 0.0}, "ground_state": {"method": "r²SCAN", "program": "dft", "energy_above_hull_meV_per_atom": 26, "magnetic_order": "none"}, "notes_on_the_results": {"notes": ["Relaxing moves the nearest atoms: 6 Ni by under 0.01 Å on average; 6 Si by 0.01 Å inwards.", "A learned potential (PET-OMat) gave DFT its first guess, and found no other low minimum by pushing the atoms around this vacancy.", "The remaining notes are on the crystal's structure and ground state.", "The crystal lies 26 meV per atom above another structure of this formula, one from Alexandria in space group P2_13."]}, "run_times": {"this_property": ["The learned potential PET-OMat, relaxations of a supercell with a vacancy (53 atoms, 1 defect position): 31 s on 16 vCPUs (AMD EPYC).", "r²SCAN relaxation in a fixed cell, 2 runs (16 k-points, 4 steps): 29 s (54 atoms) and 56 s (53 atoms) on 16 vCPUs.", "r²SCAN single point, 4 runs (53 atoms): from 24 s (16 k-points) to 2.2 min (5×5×5 k-mesh) on 16 vCPUs (Intel Xeon), summing to 5.2 min.", "r²SCAN single point, 2 runs (6 atoms): 8 s (144 k-points) and 23 s (1,125 k-points) on 4 vCPUs (Intel Xeon).", "Together these used 1.9 vCPU-hours.", "Its runs, timed or not, include those on the perfect crystal, but not any shared ones behind its element's energy."]}}